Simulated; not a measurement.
{"formula": "BaCoRuO5", "space_group": "P-1", "property": "refractive index and optical absorption", "method": {"name": "r²SCAN+U by independent particles, moved to HSE06's gap, without excitons, local fields, phonons or spin–orbit coupling", "program": "dft", "known_error": "We have no test on magnets, and in our tests on 54 other crystals with direct gaps over 1.2 eV, it missed the refractive index measured below the gap by 3% on average."}, "notes": ["The onsets share the error of HSE06's gap. In our tests on 44 magnetic insulators of 3d metals, HSE06 missed the measured gap, mostly an edge of absorption, by 0.7 eV on average, and was usually too wide.", "Coordinates of k are in the reciprocal axes of the conventional cell.", "The remaining notes are on the crystal's structure and ground state.", "r²SCAN+U can choose the wrong magnetic order, or give one to a crystal that really has none."], "caution": "Some of these results are doubtful; see the notes after them.", "structure": {"cell": {"a": 5.579, "b": 5.865, "c": 7.328, "alpha": 108.47, "beta": 97.26, "gamma": 109.05}, "sites": [["Ba", "2i", 0.3595, 0.693, 0.1911], ["Co", "2i", 0.3062, 0.6635, 0.6937], ["Ru", "1a", 0, 0, 0], ["Ru", "1b", 0, 0, 0.5], ["O", "2i", 0.0324, 0.1399, 0.7898], ["O", "2i", 0.0797, 0.7078, 0.8556], ["O", "2i", 0.2606, 0.8589, 0.5465], ["O", "2i", 0.2667, 0.3303, 0.5436], ["O", "2i", 0.3778, 0.2085, 0.115]], "relaxed_in": "r²SCAN+U (U = 2.3 eV on Co)", "starting_structure": "a calculated one from the Alexandria database"}, "values": {"refractive_index_at_long_wavelengths": 2.64, "electronic_permittivity": 6.99, "refractive_index_at_589_nm": 3.12, "refractive_index_at_589_nm_by_polarisation": {"at 23° from c": 2.87, "at 32° from a": 3.15, "nearly perpendicular to the ac plane": 3.34}, "birefringence_at_long_wavelengths": 0.188, "birefringence_at_589_nm": 0.468, "abbe_number": null, "onset_of_direct_absorption_at_1_per_μm_eV": 2.18, "onset_above_band_gap_eV": 0.5, "onset_of_direct_absorption_at_10_per_μm_eV": 2.36, "direct_absorption_at_589_nm_per_μm": 0, "efficiency_of_an_ideal_solar_cell_0.5_μm_thick_by_direct_absorption_percent": 13.9}, "ground_state": {"method": "r²SCAN+U", "program": "dft", "energy_above_hull_meV_per_atom": 61, "magnetic_order": "ferrimagnetic"}, "notes_on_the_results": {"notes": ["Every transition is moved up by 1.30 eV, which makes the least direct gap 2.14 eV, as in HSE06. The band gap in HSE06 is 1.68 eV, and without a phonon or the flip of a spin nothing is absorbed between the two.", "The transition across r²SCAN+U's least direct gap, at the zone-boundary point k = (0, 0.5, 0), is weak: its Kane energy 2|p|²/m is 0.16 eV, as a mean over polarisations. No transition at that point up to 3.0 eV higher has a mean Kane energy of 1 eV.", "Some polarisation reaches 1 per μm at 2.14 eV, and at 2.45 eV all of them do, a spread of 0.30 eV. The first polarisation lies at 16° from b and the last at 12° from c, 85° apart.", "Up to 9 eV, the mean ε₂, smoothed, has peaks of 9.8 at 3.6 eV and 4.2 at 6.9 eV.", "The mean index rises by 0.2417 from 656 to 486 nm, for an Abbe number of 8.8, which doesn't count, since the crystal absorbs at or near those wavelengths.", "Sunlight (AM1.5G) offers 23.2 mA/cm² above the band gap of 1.68 eV, of which a film 500 nm thick on a mirror, with no reflection at its front, absorbs 11.1 by direct transitions. With only the radiative loss of a perfect absorber with that gap, a film's efficiency would be 13.9%. That is as uncertain as the absorption near the edge.", "The shift exceeds the gap that it corrects, so the strength of the absorption near the edge is uncertain. Where that absorption is strong, the index is uncertain too, even at long wavelengths. In a magnet one shift for all transitions is crude, and those within an ion's own shell, which colour many such crystals, are missing.", "HSE06 can hold up moments and open a false gap in a compound of a 4d or 5d metal that is really a metal, as many ruthenates and molybdates are.", "The remaining notes are on the crystal's structure and ground state.", "The crystal's relaxation began in space group C2/c with 16 atoms in the primitive cell, and didn't keep that symmetry.", "The crystal has moments on Ru, which has no U, and in our tests on such compounds the gap in r²SCAN+U was typically a third of HSE06's.", "The ground state leaves out spin–orbit coupling, which is strong on Ru, and can change or remove the moments, and with them the order and any gap."]}, "run_times": {"this_property": ["HSE06 single point with band energies (16 atoms, 48 k-points, bands at 4 k-points, spin-polarised): 2.0 min on 16 vCPUs (AMD EPYC).", "r²SCAN+U single point with independent-particle optics, 2 runs (16 atoms, 210 k-points, spin-polarised): 1.7 min (1 k-point for the optics, 51 empty bands) and 22 min (77 empty bands) on 16 vCPUs (AMD EPYC).", "Together these used 6.7 vCPU-hours."]}}